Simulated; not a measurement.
{"formula": "AgF", "space_group": "Fm-3m", "property": "relaxed structure and ground state", "method": {"name": "optB88-vdW", "program": "VASP 6.6.1", "in_general": "The crystal is relaxed with density functional theory in VASP, a plane-wave PAW code, using optB88-vdW, a nonlocal van der Waals functional, with spin. DFT starts from a learned potential's guess (PET-MAD or PET-OMat) where that lies near the starting structure, and from the starting structure too where the guess goes far. A few collinear magnetic orders are tried wherever a moment survives, and the relaxation keeps the starting symmetry unless such an order lowers it. All this is at 0 K, for perfectly ordered crystals, without zero-point energy, spin–orbit coupling or a Hubbard U. VASP gives the energies, forces and stresses, and our own optimiser moves the atoms and the cell, with the stress corrected for the finite cutoff."}, "structure": {"cell": {"a": 4.967}, "sites": [["Ag", "4a", 0, 0, 0], ["F", "4b", 0.5, 0.5, 0.5]], "relaxed_in": "optB88-vdW", "starting_structure": "a measured one from the Crystallography Open Database", "before_relaxation": {"space_group": "Fm-3m", "cell": {"a": 4.92}, "sites": [["Ag", "4a", 0, 0, 0], ["F", "4b", 0.5, 0.5, 0.5]]}}, "values": {"volume_Å3_per_atom": 15.32, "density_g_per_cm3": 6.88, "formation_energy_eV_per_atom": -1.053, "band_gap_eV": 0.0, "magnetic_order": "none"}, "measured": ["Measured at an unlisted temperature: a = 4.920 Å (Wyckoff, Crystal Structures, volume 1, 1963; COD 9008598). The relaxed volume is 2.9% larger."], "notes_on_the_results": {"notes": ["Relaxed AgF: space group Fm-3m, 2 atoms in the primitive cell, 15.32 Å³ per atom, 6.88 g/cm³", "Neighbours: Ag has 6 F at 2.48 Å [AgF₆ octahedron]. F has 6 Ag at 2.48 Å. The shortest Ag–Ag distance is 3.51 Å.", "Formation energy: −1.053 eV per atom, from fcc Ag (space group Fm-3m) and F₂ molecules.", "Magnetism: no moments. No lower state came from starting with parallel or opposed spins.", "Band gap (optB88-vdW): none, as the valence and conduction bands overlap, by at least 0.40 eV. The density of states at the Fermi level, averaged over about 0.1 eV, is 0.20 per eV per atom."]}, "run_times": {"this_calculation": ["VASP, optB88-vdW single point, 6 runs (light settings): from 11 s (2 atoms, 8×8×8 k-mesh) to 43 s (4 atoms, 256 k-points, spin-polarised) on 16 vCPUs, summing to 2.3 min.", "The learned potential PET-OMat, finite-difference Hessian to precondition DFT's relaxation, 2 runs (2 atoms): 7 to 10 s each on 4 vCPUs (AMD EPYC).", "VASP, optB88-vdW relaxation, 2 runs (2 atoms, 3 steps): 59 s (15×15×15 k-mesh) and 8.3 min (12×12×12 k-mesh) on 16 vCPUs (AMD EPYC).", "VASP, optB88-vdW single point with band energies (2 atoms, 11×11×11 k-mesh, bands at 520 k-points): 42 s on 16 vCPUs (AMD EPYC).", "Together these used 3.3 vCPU-hours."]}}